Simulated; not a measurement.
{"formula": "Ge", "space_group": "Fd-3m", "property": "the elastic constants, and the bulk, shear and Young's moduli", "method": {"name": "small strains, starting from the crystal as relaxed in r²SCAN+D3", "program": "our DFT code", "run_in": "r²SCAN+D3", "as_run": ["Our DFT code strained the relaxed crystal, in r²SCAN+D3."], "in_general": "The cell is strained slightly along each independent direction, its atoms are relaxed, and the elastic constants are read from the stresses, in the ground state's own method and magnetic order. The moduli are Hill's means for a dense polycrystal at 0 K. They say how a perfect crystal gives at first, and nothing of when it yields or breaks. Our DFT code, VASP or ABINIT gives the forces and stresses, and our own scripts fit the constants to them. Outside our DFT code they also relax the atoms, and they correct VASP's stress for its cutoff."}, "notes": ["Our DFT code strained the relaxed crystal, in r²SCAN+D3."], "structure": {"origin_choice": 2, "cell": {"a": 5.648}, "sites": [["Ge", "8a", 0.125, 0.125, 0.125]], "relaxed_in": "r²SCAN+D3", "starting_structure": "a measured one from the Crystallography Open Database"}, "values": {"bulk_modulus_in_GPa": 74, "shear_modulus_in_GPa": 56, "Young's_modulus_in_GPa": 134}, "notes_on_the_results": {"notes": ["Elastic constants in GPa (atoms relaxed under strains of about 1%): C₁₁ = 129, C₁₂ = 45.9, C₄₄ = 68.7.", "A polycrystal, by Hill's mean: bulk modulus 73.6 GPa, shear modulus 56.2 GPa, Young's modulus 134 GPa, Poisson's ratio 0.20."]}, "run_times": {"this_calculation": ["Our DFT code, r²SCAN+D3 relaxation in a fixed cell for the elastic constants, 2 runs (2 atoms, 21×21×21 k-mesh, 2 steps): 12 s each on 16 vCPUs (Intel Xeon)."]}}